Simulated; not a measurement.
{"formula": "Cs3Fe2F9", "space_group": "P6_3/mmc", "property": "band gap and magnetic moments under pressure", "method": {"name": "r²SCAN+U (U = 2.5 eV on Fe), from cells of slightly less and more volume with the shape and atoms relaxed, at 0 K", "program": "dft", "known_error": "In our tests of r²SCAN on nine mostly stiff crystals without moments, the gap's dE/d ln V was on average 1.0 eV from the measured one and its dE/dP 7 meV per GPa, though a soft crystal's error per GPa can be many times that, and those tests say nothing of a magnet's slopes."}, "notes": ["The remaining notes are on the crystal's structure and ground state.", "In our tests on five chlorides and bromides, the gap in r²SCAN with a U was up to 1.5 eV too narrow. We have tested no fluoride, whose gap may be several eV too narrow.", "r²SCAN+U can choose the wrong magnetic order, or give one to a crystal that really has none."], "caution": "Some of these results are doubtful; see the notes after them.", "structure": {"cell": {"a": 6.341, "c": 14.754}, "sites": [["Cs", "2c", "1/3", "2/3", 0.25], ["Cs", "4f", "1/3", "2/3", 0.5688], ["Fe", "4e", 0, 0, 0.1513], ["F", "6h", 0.867, 0.734, 0.25], ["F", "12k", 0.151, 0.302, 0.093]], "relaxed_in": "r²SCAN+U (U = 2.5 eV on Fe)", "starting_structure": "a measured one from the Crystallography Open Database"}, "values": {"gap_slope_with_pressure_meV_per_GPa": -11.3, "gap_slope_with_log_volume_eV": 0.27, "least_direct_gap_slope_with_log_volume_eV": 0.27, "log_moment_slope_with_log_volume": 0.0, "hydrostatic_bulk_modulus_GPa": 24.0}, "ground_state": {"method": "r²SCAN+U", "program": "dft", "energy_above_hull_meV_per_atom": 0, "band_gap_eV": 3.97, "magnetic_order": "antiferromagnetic", "kind_of_order_is_decided_in_this_method": false}, "notes_on_the_results": {"notes": ["With 2% less and more volume (steps of 0.02 in ln V), and the shape and atoms relaxed, in the same magnetic order, the pressure changes by +0.51 and −0.45 GPa, which is a bulk modulus of 24.0 GPa. Each 1% of volume changes a by 0.25% and c by 0.50%.", "The r²SCAN+U gap changes by −6 meV when squeezed and by +5 meV when stretched, so dE/d ln V is 0.27 eV and dE/dP is −11.3 meV per GPa.", "The gap stays direct, so the least direct gap has nearly the same slope.", "The integral of the spin density's size, which is 0.72 μB per atom, changes by 0.00% when squeezed and by 0.00% when stretched, so d ln m/d ln V is 0.00.", "A slope of under 1 eV in the volume is within the method's error, so even its sign is unsure.", "The remaining notes are on the crystal's structure and ground state.", "The magnetic order is undecided, since the lowest states are too close to rank with confidence."]}, "run_times": {"this_property": ["r²SCAN+U relaxation in a fixed cell, 5 runs (28 atoms, 108 k-points, spin-polarised): from 28 s (1 step) to 57 s (5 steps) on 16 vCPUs (AMD EPYC), summing to 3.4 min.", "r²SCAN+U single point with band energies, 3 runs (28 atoms, 108 k-points, bands at 21 k-points, spin-polarised): 28 to 38 s each on 16 vCPUs (AMD EPYC), summing to 1.7 min.", "Together these used 81 vCPU-minutes."]}}